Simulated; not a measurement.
{"material": "YCu₂ on Ge(110)", "family": "metallic compounds on silicon and germanium", "design": {"semiconductor": "Ge", "face": "(110)", "contact": "YCu2"}, "name": "YCu₂ on Ge(110)", "semiconductor": "Ge", "semiconductor_face": "(110)", "contact": "YCu2", "contact_structure": "relaxed from COD 2310298", "contact_space_group": "Imma", "spin": "none, so any magnetic order is left out", "terminating_element": null, "segregated_element": null, "method": "Periodic cells of alternating semiconductor and contact, each with two interfaces and its own orientation of the contact, which takes the strain. The learned potential PET-MAD chose each cell's endings and arrangement. Our DFT code then relaxed all but the semiconductor's middle in r²SCAN (PAW, 480 eV). A barrier joins r²SCAN's Fermi level to the bulk's HSE06 band edges through the electrostatic potential in that middle, with spin–orbit coupling in the valence edge. It and the interface energy are means of the cell's two interfaces. The interface energy is against the bulk semiconductor and the strained contact, whose strain energy is the learned potential's, at the chemical potentials given, which are in the middle of any range that is left free, and against the pure element for any added atoms. That with no reservoir has each cell at the potentials that favour it least, of those that the two crystals allow. A relaxation has settled once its forces are under 0.12 eV/Å and the next step promises under 0.03 eV, or once they are under 0.35 eV/Å and two steps have gained under 0.03 eV.", "check_against_measurements": {"summary": "This method failed its comparison with measurements on such contacts. Against published barriers of 12 compound contacts on Si and Ge, half of them sputtered nitrides and most with one reading, it was 0.30 eV off (root mean square). The difference between two contacts was 0.36 eV off, which is worse than the 0.26 eV of predicting none, and had the right sign in only 7 of 18 pairs that differ by 0.2 eV or more. Three of the nitrides, including the worst miss, had an amorphous layer at the interface, which the calculation lacks, but it fails without them too. SiGe and interface energies are unchecked. So these values are this method's, and aren't known to be a real contact's.", "properties": {}}, "known_limit": "In the comparison with measurements, six of the seven contacts on Ge whose electron barriers were calculated under 0.35 eV measure 0.49 to 0.60 eV. So a low calculated electron barrier on Ge, or a high one for holes, is probably not a real contact's.", "notes": ["every interface is clean and at 0 K; the search lets the outer 3 to 4 Å of each crystal mix, which for a reactive metal can take up most or all of the contact, as that may be only 11 Å thick", "the search is short and can miss the lowest arrangement, and the barriers have no image lowering or band bending", "the k-mesh is shifted to leave out the zone's centre, so states at a band's very edge aren't sampled; a negative barrier means that the Fermi level lies in the band, and its size is rough", "VASP supplied the band edges' small steps from the k-mesh to the true extrema, and the spin–orbit shift"], "caution": "Some of these results are doubtful; see the notes after them.", "electron_barrier_eV": 0.4, "hole_barrier_eV": 0.25, "hse06_band_gap_eV": 0.65, "interface_energy_J_per_m2": -0.72, "interface_energy_with_no_reservoir_J_per_m2": -0.45, "values_are": "means over the cells", "cells_without_a_result": 0, "barrier_standard_error_eV": 0.13, "barrier_standard_error_is": "from the difference between a cell's two interfaces", "chemical_potentials_against_the_elements_eV": {"Ge": 0.0, "Y": -0.39, "Cu": -0.19}, "cells": [{"contact_face": "(011)", "contact_strains_percent": [5.6, 1.4], "area_angstrom2": 68.3, "formula": "Cu29Ge74Y22", "electron_barrier_eV": 0.45, "hole_barrier_eV": 0.2, "interface_energy_J_per_m2": -0.79, "rough_electron_barriers_at_the_semiconductors_upper_and_lower_faces_from_the_field_in_its_middle_eV": [0.22, 0.69], "depth_of_the_deepest_atom_whose_bonding_differs_from_the_bulks_angstrom": 4.1, "k_mesh": [6, 2, 1], "largest_force_eV_per_angstrom": 0.052, "relaxation_settled": true, "thickest_mixed_layer_angstrom": 3.5, "contact_atoms": 51, "contact_atoms_over_3.6_angstrom_from_the_semiconductors": 26, "structure_from_the_learned_potential": {"lattice_angstrom": [[0.0, 5.676, 0.0], [-12.04, 0.0, 0.0], [-1.22, 1.602, 38.553]], "species": ["Cu", "Cu", "Cu", "Cu", "Y", "Cu", "Y", "Cu", "Y", "Ge", "Cu", "Cu", "Cu", "Y", "Y", "Ge", "Ge", "Ge", "Ge", "Y", "Ge", "Y", "Y", "Ge", "Ge", "Ge", "Ge", "Ge", "Ge", "Ge", "Ge", "Ge", "Ge", "Ge", "Ge", "Ge", "Ge", "Ge", "Ge", "Ge", "Ge", "Ge", "Ge", "Ge", "Ge", "Ge", "Ge", "Ge", "Ge", "Ge", "Ge", "Ge", "Ge", "Ge", "Ge", "Ge", "Ge", "Ge", "Ge", "Ge", "Ge", "Ge", "Ge", "Ge", "Ge", "Ge", "Ge", "Ge", "Ge", "Ge", "Ge", "Ge", "Ge", "Ge", "Ge", "Ge", "Ge", "Ge", "Ge", "Ge", "Ge", "Ge", "Ge", "Ge", "Ge", "Y", "Y", "Ge", "Ge", "Ge", "Ge", "Ge", "Y", "Y", "Cu", "Cu", "Y", "Ge", "Y", "Y", "Cu", "Y", "Cu", "Cu", "Cu", "Cu", "Cu", "Cu", "Cu", "Cu", "Cu", "Cu", "Cu", "Y", "Y", "Y", "Y", "Y", "Y", "Cu", "Cu", "Cu", "Cu", "Cu", "Cu"], "cartesian_positions_angstrom": [[-9.18, 3.643, -16.228], [-5.148, 5.632, -16.136], [-1.113, 1.758, -16.084], [-6.714, 3.822, -15.524], [-3.924, 2.858, -15.444], [-2.724, 5.651, -15.377], [-11.905, 4.606, -15.281], [-10.81, 1.781, -15.246], [-8.029, 1.011, -15.174], [-8.478, 3.908, -13.828], [-2.207, 4.293, -13.404], [-6.275, 2.556, -13.469], [-10.208, 0.286, -13.236], [-4.964, 5.586, -13.161], [-1.035, 1.526, -13.016], [-4.023, 2.794, -12.596], [-10.173, 2.614, -12.384], [-12.001, 4.455, -12.34], [-7.901, 0.213, -12.176], [-7.407, 3.073, -10.885], [-3.438, 1.226, -10.863], [-2.151, 4.273, -10.454], [-10.452, 0.294, -10.206], [-5.069, 5.152, -10.082], [-1.185, 1.476, -9.94], [-7.359, 0.409, -9.603], [-10.123, 2.654, -8.244], [-6.084, 2.686, -8.143], [-11.951, 4.403, -8.128], [-8.104, 4.202, -7.994], [-4.098, 4.165, -7.976], [-1.844, 2.861, -7.953], [-2.007, 1.419, -6.02], [-10.033, 1.419, -6.02], [-6.02, 1.419, -6.02], [0.0, 0.0, -6.02], [-8.027, 0.0, -6.02], [-4.013, 0.0, -6.02], [0.0, 4.257, -4.013], [-8.027, 4.257, -4.013], [-4.013, 4.257, -4.013], [-10.033, 2.838, -4.013], [-6.02, 2.838, -4.013], [-2.007, 2.838, -4.013], [-10.033, 1.419, -2.007], [-6.02, 1.419, -2.007], [-2.007, 1.419, -2.007], [-8.027, 0.0, -2.007], [-4.013, 0.0, -2.007], [0.0, 0.0, -2.007], [-8.027, 4.257, 0.0], [-4.013, 4.257, 0.0], [0.0, 4.257, 0.0], [-6.02, 2.838, 0.0], [-2.007, 2.838, 0.0], [-10.033, 2.838, 0.0], [-6.02, 1.419, 2.007], [-2.007, 1.419, 2.007], [-10.033, 1.419, 2.007], [-4.013, 0.0, 2.007], [0.0, 0.0, 2.007], [-8.027, 0.0, 2.007], [-4.013, 4.257, 4.013], [0.0, 4.257, 4.013], [-8.027, 4.257, 4.013], [-2.007, 2.838, 4.013], [-10.033, 2.838, 4.013], [-6.02, 2.838, 4.013], [-2.007, 1.419, 6.02], [-10.033, 1.419, 6.02], [-6.02, 1.419, 6.02], [0.0, 0.0, 6.02], [-8.027, 0.0, 6.02], [-4.013, 0.0, 6.02], [-8.055, 4.213, 7.929], [-3.992, 4.216, 7.994], [-12.015, 4.243, 8.012], [-6.033, 2.819, 8.027], [-10.02, 2.793, 8.061], [-1.983, 2.721, 8.202], [-8.176, 5.555, 9.929], [-6.239, 1.281, 10.031], [-11.785, 0.016, 10.103], [-4.37, 5.294, 10.189], [-9.812, 1.701, 10.326], [-3.798, 2.514, 10.664], [-0.357, 2.932, 10.83], [-2.073, 0.15, 11.058], [-7.925, 4.093, 11.87], [-6.358, 2.188, 12.454], [-10.783, 5.381, 12.596], [-2.5, 3.913, 12.814], [-5.291, 5.061, 13.227], [-9.633, 2.454, 13.382], [-8.3, 5.619, 13.655], [-4.237, 2.26, 13.691], [-1.458, 0.966, 13.803], [-0.217, 3.718, 13.83], [-6.595, 1.772, 15.506], [-10.531, 5.377, 15.685], [-3.754, 0.866, 15.7], [-2.591, 3.692, 15.767], [-7.726, 4.538, 15.708], [-11.744, 2.525, 15.849], [-5.36, 4.708, 16.35], [-9.331, 2.722, 16.451], [-1.374, 0.847, 16.662], [-8.473, 0.615, 17.517], [-4.52, 2.594, 17.551], [-0.439, 4.373, 17.597], [-10.106, 4.532, 18.4], [-6.118, 0.818, 18.257], [-2.114, 2.651, 18.409], [-11.275, 1.668, 18.504], [-7.26, 3.651, 18.435], [-3.381, 5.493, 18.478], [-8.393, 0.723, 20.392], [-4.387, 2.51, 20.417], [-0.446, 4.357, 20.44], [-9.63, 3.514, 20.591], [-5.606, 5.38, 20.438], [-1.574, 1.535, 20.552], [-11.247, 1.75, 21.378], [-7.267, 3.639, 21.337], [-3.2, 5.475, 21.318]]}, "structure_relaxed_in_r2scan": {"lattice_angstrom": [[0.0, 5.676, 0.0], [-12.04, 0.0, 0.0], [-1.131, 1.49, 38.424]], "species": ["Cu", "Cu", "Cu", "Cu", "Y", "Cu", "Y", "Cu", "Y", "Ge", "Cu", "Cu", "Cu", "Y", "Y", "Ge", "Ge", "Ge", "Ge", "Y", "Ge", "Y", "Y", "Ge", "Ge", "Ge", "Ge", "Ge", "Ge", "Ge", "Ge", "Ge", "Ge", "Ge", "Ge", "Ge", "Ge", "Ge", "Ge", "Ge", "Ge", "Ge", "Ge", "Ge", "Ge", "Ge", "Ge", "Ge", "Ge", "Ge", "Ge", "Ge", "Ge", "Ge", "Ge", "Ge", "Ge", "Ge", "Ge", "Ge", "Ge", "Ge", "Ge", "Ge", "Ge", "Ge", "Ge", "Ge", "Ge", "Ge", "Ge", "Ge", "Ge", "Ge", "Ge", "Ge", "Ge", "Ge", "Ge", "Ge", "Ge", "Ge", "Ge", "Ge", "Ge", "Y", "Y", "Ge", "Ge", "Ge", "Ge", "Ge", "Y", "Y", "Cu", "Cu", "Y", "Ge", "Y", "Y", "Cu", "Y", "Cu", "Cu", "Cu", "Cu", "Cu", "Cu", "Cu", "Cu", "Cu", "Cu", "Cu", "Y", "Y", "Y", "Y", "Y", "Y", "Cu", "Cu", "Cu", "Cu", "Cu", "Cu"], "cartesian_positions_angstrom": [[-9.234, 3.744, -16.033], [-5.198, 5.706, -16.057], [-1.145, 1.818, -16.033], [-6.73, 3.873, -15.46], [-3.9, 2.848, -15.341], [-2.789, 5.693, -15.314], [-12.017, 4.628, -15.207], [-10.859, 1.832, -15.141], [-8.062, 1.022, -15.077], [-8.398, 3.855, -13.673], [-2.215, 4.288, -13.357], [-6.216, 2.595, -13.434], [-10.253, 0.244, -13.231], [-4.966, 5.581, -13.072], [-1.066, 1.544, -12.924], [-3.986, 2.765, -12.465], [-10.228, 2.548, -12.437], [-11.976, 4.47, -12.276], [-8.005, 0.225, -12.109], [-7.475, 3.014, -10.818], [-3.802, 1.482, -10.411], [-2.117, 4.413, -10.396], [-10.55, 0.387, -10.208], [-5.074, 4.999, -10.135], [-1.36, 1.542, -9.975], [-7.354, 0.312, -9.569], [-10.107, 2.653, -8.23], [-6.015, 2.642, -8.165], [-11.905, 4.413, -8.13], [-8.084, 4.146, -7.954], [-4.07, 4.147, -7.954], [-1.803, 2.884, -7.933], [-2.007, 1.419, -6.02], [-10.033, 1.419, -6.02], [-6.02, 1.419, -6.02], [0.0, 0.0, -6.02], [-8.027, 0.0, -6.02], [-4.013, 0.0, -6.02], [0.0, 4.257, -4.013], [-8.027, 4.257, -4.013], [-4.013, 4.257, -4.013], [-10.033, 2.838, -4.013], [-6.02, 2.838, -4.013], [-2.007, 2.838, -4.013], [-10.033, 1.419, -2.007], [-6.02, 1.419, -2.007], [-2.007, 1.419, -2.007], [-8.027, 0.0, -2.007], [-4.013, 0.0, -2.007], [0.0, 0.0, -2.007], [-8.027, 4.257, 0.0], [-4.013, 4.257, 0.0], [0.0, 4.257, 0.0], [-6.02, 2.838, 0.0], [-2.007, 2.838, 0.0], [-10.033, 2.838, 0.0], [-6.02, 1.419, 2.007], [-2.007, 1.419, 2.007], [-10.033, 1.419, 2.007], [-4.013, 0.0, 2.007], [0.0, 0.0, 2.007], [-8.027, 0.0, 2.007], [-4.013, 4.257, 4.013], [0.0, 4.257, 4.013], [-8.027, 4.257, 4.013], [-2.007, 2.838, 4.013], [-10.033, 2.838, 4.013], [-6.02, 2.838, 4.013], [-2.007, 1.419, 6.02], [-10.033, 1.419, 6.02], [-6.02, 1.419, 6.02], [0.0, 0.0, 6.02], [-8.027, 0.0, 6.02], [-4.013, 0.0, 6.02], [-8.055, 4.232, 7.943], [-3.985, 4.221, 7.987], [-12.002, 4.225, 8.012], [-6.03, 2.83, 8.018], [-10.0, 2.776, 8.061], [-1.973, 2.714, 8.187], [-8.145, 5.542, 9.97], [-6.22, 1.294, 10.016], [-11.768, 0.019, 10.078], [-4.333, 5.328, 10.168], [-9.784, 1.721, 10.337], [-3.786, 2.55, 10.636], [-0.364, 2.933, 10.827], [-2.044, 0.209, 11.025], [-7.949, 4.045, 11.886], [-6.298, 2.24, 12.395], [-10.86, 5.433, 12.598], [-2.513, 3.957, 12.752], [-5.357, 5.101, 13.176], [-9.698, 2.434, 13.37], [-8.461, 5.543, 13.645], [-4.255, 2.368, 13.685], [-1.509, 1.002, 13.768], [-0.234, 3.734, 13.793], [-6.648, 1.792, 15.483], [-10.6, 5.444, 15.688], [-3.794, 0.889, 15.654], [-2.622, 3.764, 15.724], [-7.756, 4.56, 15.703], [-11.77, 2.553, 15.826], [-5.386, 4.694, 16.299], [-9.388, 2.761, 16.439], [-1.426, 0.91, 16.615], [-8.486, 0.642, 17.505], [-4.53, 2.611, 17.493], [-0.475, 4.46, 17.603], [-10.132, 4.566, 18.383], [-6.139, 0.832, 18.232], [-2.124, 2.713, 18.37], [-11.299, 1.716, 18.49], [-7.288, 3.631, 18.429], [-3.372, 5.524, 18.461], [-8.411, 0.685, 20.354], [-4.38, 2.515, 20.331], [-0.388, 4.377, 20.41], [-9.6, 3.481, 20.578], [-5.622, 5.374, 20.445], [-1.565, 1.525, 20.497], [-11.248, 1.702, 21.377], [-7.234, 3.58, 21.315], [-3.186, 5.43, 21.257]]}}, {"contact_face": "(110)", "contact_strains_percent": [4.6, -0.6], "area_angstrom2": 91.1, "formula": "Cu42Ge103Y27", "electron_barrier_eV": 0.36, "hole_barrier_eV": 0.3, "interface_energy_J_per_m2": -0.65, "rough_electron_barriers_at_the_semiconductors_upper_and_lower_faces_from_the_field_in_its_middle_eV": [0.23, 0.48], "k_mesh": [4, 2, 1], "largest_force_eV_per_angstrom": 0.068, "relaxation_settled": true, "thickest_mixed_layer_angstrom": 3.8, "contact_atoms": 69, "contact_atoms_over_3.6_angstrom_from_the_semiconductors": 28, "structure_from_the_learned_potential": {"lattice_angstrom": [[-8.027, 0.0, 0.0], [-4.013, -11.351, 0.0], [-2.827, -0.661, 39.119]], "species": ["Cu", "Cu", "Cu", "Cu", "Cu", "Cu", "Y", "Y", "Y", "Cu", "Ge", "Ge", "Cu", "Cu", "Ge", "Cu", "Y", "Y", "Cu", "Ge", "Ge", "Ge", "Cu", "Y", "Ge", "Ge", "Y", "Ge", "Ge", "Ge", "Ge", "Ge", "Ge", "Ge", "Ge", "Ge", "Ge", "Ge", "Ge", "Ge", "Ge", "Ge", "Ge", "Ge", "Ge", "Ge", "Ge", "Ge", "Ge", "Ge", "Ge", "Ge", "Ge", "Ge", "Ge", "Ge", "Ge", "Ge", "Ge", "Ge", "Ge", "Ge", "Ge", "Ge", "Ge", "Ge", "Ge", "Ge", "Ge", "Ge", "Ge", "Ge", "Ge", "Ge", "Ge", "Ge", "Ge", "Ge", "Ge", "Ge", "Ge", "Ge", "Ge", "Ge", "Ge", "Ge", "Ge", "Ge", "Ge", "Ge", "Ge", "Ge", "Ge", "Ge", "Ge", "Ge", "Ge", "Ge", "Ge", "Ge", "Ge", "Ge", "Ge", "Ge", "Ge", "Ge", "Ge", "Ge", "Ge", "Ge", "Ge", "Ge", "Ge", "Ge", "Ge", "Y", "Y", "Cu", "Y", "Ge", "Y", "Ge", "Ge", "Ge", "Y", "Cu", "Cu", "Ge", "Ge", "Cu", "Cu", "Cu", "Ge", "Y", "Y", "Y", "Cu", "Cu", "Cu", "Cu", "Cu", "Cu", "Y", "Y", "Y", "Cu", "Cu", "Cu", "Cu", "Cu", "Cu", "Y", "Y", "Y", "Cu", "Cu", "Cu", "Cu", "Cu", "Cu", "Y", "Y", "Y", "Cu", "Cu", "Cu", "Cu", "Cu", "Cu", "Y", "Y", "Y"], "cartesian_positions_angstrom": [[-3.733, -1.782, -16.28], [-3.648, -9.401, -16.022], [-7.419, -5.41, -16.021], [-7.147, -2.92, -15.811], [-7.205, -10.374, -15.7], [-2.881, -6.743, -15.593], [-1.758, -3.892, -15.349], [-5.642, -7.67, -14.902], [-5.874, -0.412, -14.931], [-9.892, -8.828, -14.512], [-8.517, -6.775, -14.416], [-2.813, -0.865, -14.226], [-5.027, -10.49, -14.124], [-8.476, -1.658, -14.126], [-4.147, -5.267, -13.96], [-4.096, -2.871, -13.755], [-6.996, -4.187, -13.135], [-7.906, -9.883, -12.634], [-10.931, -10.044, -12.71], [-2.105, -4.223, -12.579], [-5.072, -8.889, -12.23], [-7.242, -1.043, -12.199], [-5.153, -6.452, -12.129], [-10.443, -7.182, -12.155], [-7.442, -7.084, -12.086], [-5.116, -2.225, -11.697], [-2.066, -1.579, -11.515], [-10.052, -9.744, -10.251], [-5.95, -9.958, -10.131], [-4.19, -0.11, -10.129], [-2.144, -4.381, -10.09], [-5.949, -4.148, -10.116], [-8.019, -5.63, -10.085], [-4.142, -5.825, -10.028], [-7.899, 0.004, -9.977], [-2.025, -2.843, -8.078], [-6.009, -8.56, -8.062], [-10.0, -8.514, -8.073], [-7.989, -7.084, -8.055], [-6.017, -2.855, -8.02], [-4.033, -1.396, -8.026], [-8.009, -1.448, -8.006], [-4.013, -7.133, -7.991], [-10.033, -9.932, -6.02], [-6.02, -9.932, -6.02], [-6.02, -4.257, -6.02], [-2.007, -4.257, -6.02], [-8.027, -5.676, -6.02], [-4.013, -5.676, -6.02], [-8.027, -11.351, -6.02], [-4.013, -11.351, -6.02], [-8.027, -7.095, -4.013], [-4.013, -7.095, -4.013], [-4.013, -1.419, -4.013], [-8.027, -1.419, -4.013], [-6.02, -2.838, -4.013], [-2.007, -2.838, -4.013], [-6.02, -8.514, -4.013], [-10.033, -8.514, -4.013], [-6.02, -4.257, -2.007], [-2.007, -4.257, -2.007], [-6.02, -9.932, -2.007], [-10.033, -9.932, -2.007], [-8.027, -11.351, -2.007], [-4.013, -11.351, -2.007], [-4.013, -5.676, -2.007], [-8.027, -5.676, -2.007], [-4.013, -1.419, 0.0], [-8.027, -1.419, 0.0], [-4.013, -7.095, 0.0], [-8.027, -7.095, 0.0], [-6.02, -8.514, 0.0], [-10.033, -8.514, 0.0], [-2.007, -2.838, 0.0], [-6.02, -2.838, 0.0], [-6.02, -9.932, 2.007], [-10.033, -9.932, 2.007], [-2.007, -4.257, 2.007], [-6.02, -4.257, 2.007], [-4.013, -5.676, 2.007], [-8.027, -5.676, 2.007], [-4.013, -11.351, 2.007], [-8.027, -11.351, 2.007], [-4.013, -7.095, 4.013], [-8.027, -7.095, 4.013], [-8.027, -1.419, 4.013], [-4.013, -1.419, 4.013], [-2.007, -2.838, 4.013], [-6.02, -2.838, 4.013], [-10.033, -8.514, 4.013], [-6.02, -8.514, 4.013], [-2.007, -4.257, 6.02], [-6.02, -4.257, 6.02], [-10.033, -9.932, 6.02], [-6.02, -9.932, 6.02], [-4.013, -11.351, 6.02], [-8.027, -11.351, 6.02], [-8.027, -5.676, 6.02], [-4.013, -5.676, 6.02], [-3.99, -1.443, 7.972], [-6.01, -2.776, 7.958], [-8.038, -1.426, 8.01], [-2.0, -2.851, 8.01], [-4.053, -7.117, 8.067], [-6.083, -8.549, 8.1], [-8.027, -7.015, 8.105], [-9.999, -8.522, 8.071], [-4.064, -5.534, 9.995], [-7.991, -0.086, 10.081], [-9.862, -10.046, 10.054], [-7.977, -5.464, 10.088], [-6.215, -10.178, 10.07], [-6.007, -3.932, 10.078], [-2.052, -4.09, 10.109], [-4.045, -0.428, 10.181], [-4.074, -8.557, 11.047], [-8.627, -7.817, 11.687], [-9.155, -4.948, 12.243], [-2.592, -2.228, 12.317], [-3.187, -6.238, 12.353], [-6.101, -5.514, 12.486], [-8.009, -0.826, 12.446], [-5.813, -2.504, 12.564], [-6.35, -9.551, 12.61], [-9.308, -10.976, 12.934], [-4.801, -7.685, 13.871], [-4.282, -10.142, 13.964], [-10.372, -8.311, 14.041], [-8.895, -3.761, 14.26], [-8.533, -6.232, 14.266], [-2.534, -0.164, 14.323], [-4.404, -1.972, 14.51], [-6.192, -3.868, 14.829], [-3.376, -5.197, 15.127], [-7.42, -8.742, 15.109], [-7.526, -1.308, 15.306], [-6.143, -6.24, 15.508], [-2.275, -2.28, 15.734], [-10.212, -10.004, 15.742], [-9.564, -7.34, 16.236], [-5.416, -10.935, 16.373], [-4.933, -3.082, 16.653], [-8.303, -4.606, 16.996], [-4.258, -0.396, 16.919], [-4.315, -8.34, 16.777], [-2.914, -3.689, 17.723], [-11.167, -11.12, 17.692], [-7.174, -7.3, 17.575], [-6.635, -2.207, 18.068], [-6.599, -9.68, 18.072], [-2.562, -6.118, 18.02], [-1.451, -1.38, 18.745], [-9.443, -8.842, 18.753], [-5.351, -5.229, 18.636], [-8.16, -6.08, 19.497], [-4.321, -2.291, 19.226], [-4.377, -9.877, 19.383], [-7.686, -11.108, 19.794], [-3.781, -7.439, 19.666], [-7.638, -3.613, 19.791], [-2.493, -4.597, 20.514], [-6.538, -0.703, 20.465], [-6.564, -8.358, 20.66], [-5.354, -3.622, 21.064], [-5.316, -11.209, 21.27], [-9.258, -7.358, 21.272], [-8.79, -2.312, 21.556], [-8.796, -9.878, 21.66], [-4.857, -6.143, 21.45], [-3.685, -1.319, 22.244], [-3.494, -8.876, 22.117], [-7.617, -5.125, 22.343]]}, "structure_relaxed_in_r2scan": {"lattice_angstrom": [[-8.027, 0.0, 0.0], [-4.013, -11.351, 0.0], [-2.732, -0.76, 39.133]], "species": ["Cu", "Cu", "Cu", "Cu", "Cu", "Cu", "Y", "Y", "Y", "Cu", "Ge", "Ge", "Cu", "Cu", "Ge", "Cu", "Y", "Y", "Cu", "Ge", "Ge", "Ge", "Cu", "Y", "Ge", "Ge", "Y", "Ge", "Ge", "Ge", "Ge", "Ge", "Ge", "Ge", "Ge", "Ge", "Ge", "Ge", "Ge", "Ge", "Ge", "Ge", "Ge", "Ge", "Ge", "Ge", "Ge", "Ge", "Ge", "Ge", "Ge", "Ge", "Ge", "Ge", "Ge", "Ge", "Ge", "Ge", "Ge", "Ge", "Ge", "Ge", "Ge", "Ge", "Ge", "Ge", "Ge", "Ge", "Ge", "Ge", "Ge", "Ge", "Ge", "Ge", "Ge", "Ge", "Ge", "Ge", "Ge", "Ge", "Ge", "Ge", "Ge", "Ge", "Ge", "Ge", "Ge", "Ge", "Ge", "Ge", "Ge", "Ge", "Ge", "Ge", "Ge", "Ge", "Ge", "Ge", "Ge", "Ge", "Ge", "Ge", "Ge", "Ge", "Ge", "Ge", "Ge", "Ge", "Ge", "Ge", "Ge", "Ge", "Ge", "Ge", "Ge", "Y", "Y", "Cu", "Y", "Ge", "Y", "Ge", "Ge", "Ge", "Y", "Cu", "Cu", "Ge", "Ge", "Cu", "Cu", "Cu", "Ge", "Y", "Y", "Y", "Cu", "Cu", "Cu", "Cu", "Cu", "Cu", "Y", "Y", "Y", "Cu", "Cu", "Cu", "Cu", "Cu", "Cu", "Y", "Y", "Y", "Cu", "Cu", "Cu", "Cu", "Cu", "Cu", "Y", "Y", "Y", "Cu", "Cu", "Cu", "Cu", "Cu", "Cu", "Y", "Y", "Y"], "cartesian_positions_angstrom": [[-3.783, -1.754, -16.275], [-3.592, -9.25, -15.956], [-7.494, -5.342, -16.044], [-7.141, -2.844, -15.81], [-7.277, -10.305, -15.678], [-2.924, -6.705, -15.562], [-1.766, -3.727, -15.344], [-5.779, -7.617, -14.879], [-5.87, -0.317, -15.0], [-9.695, -8.79, -14.51], [-8.655, -6.548, -14.394], [-2.812, -0.863, -14.249], [-5.061, -10.414, -14.24], [-8.419, -1.517, -14.136], [-4.185, -5.284, -13.918], [-4.188, -2.864, -13.836], [-7.047, -4.159, -13.111], [-7.912, -9.924, -12.578], [-10.917, -10.093, -12.842], [-2.196, -4.312, -12.606], [-5.06, -8.97, -12.302], [-7.162, -1.087, -12.178], [-5.237, -6.541, -12.174], [-10.532, -7.286, -12.145], [-7.552, -7.057, -12.106], [-5.048, -2.242, -11.673], [-2.006, -1.641, -11.562], [-10.041, -9.767, -10.243], [-5.927, -9.966, -10.138], [-4.152, -0.126, -10.078], [-2.151, -4.415, -10.096], [-5.9, -4.124, -10.087], [-7.985, -5.6, -10.082], [-4.173, -5.876, -10.058], [-7.885, -0.016, -9.98], [-2.026, -2.854, -8.077], [-6.012, -8.563, -8.052], [-9.999, -8.525, -8.065], [-7.987, -7.08, -8.062], [-6.014, -2.845, -8.004], [-4.025, -1.414, -7.994], [-8.013, -1.448, -8.009], [-4.014, -7.136, -7.993], [-10.033, -9.932, -6.02], [-6.02, -9.932, -6.02], [-6.02, -4.257, -6.02], [-2.007, -4.257, -6.02], [-8.027, -5.676, -6.02], [-4.013, -5.676, -6.02], [-8.027, -11.351, -6.02], [-4.013, -11.351, -6.02], [-8.027, -7.095, -4.013], [-4.013, -7.095, -4.013], [-4.013, -1.419, -4.013], [-8.027, -1.419, -4.013], [-6.02, -2.838, -4.013], [-2.007, -2.838, -4.013], [-6.02, -8.514, -4.013], [-10.033, -8.514, -4.013], [-6.02, -4.257, -2.007], [-2.007, -4.257, -2.007], [-6.02, -9.932, -2.007], [-10.033, -9.932, -2.007], [-8.027, -11.351, -2.007], [-4.013, -11.351, -2.007], [-4.013, -5.676, -2.007], [-8.027, -5.676, -2.007], [-4.013, -1.419, 0.0], [-8.027, -1.419, 0.0], [-4.013, -7.095, 0.0], [-8.027, -7.095, 0.0], [-6.02, -8.514, 0.0], [-10.033, -8.514, 0.0], [-2.007, -2.838, 0.0], [-6.02, -2.838, 0.0], [-6.02, -9.932, 2.007], [-10.033, -9.932, 2.007], [-2.007, -4.257, 2.007], [-6.02, -4.257, 2.007], [-4.013, -5.676, 2.007], [-8.027, -5.676, 2.007], [-4.013, -11.351, 2.007], [-8.027, -11.351, 2.007], [-4.013, -7.095, 4.013], [-8.027, -7.095, 4.013], [-8.027, -1.419, 4.013], [-4.013, -1.419, 4.013], [-2.007, -2.838, 4.013], [-6.02, -2.838, 4.013], [-10.033, -8.514, 4.013], [-6.02, -8.514, 4.013], [-2.007, -4.257, 6.02], [-6.02, -4.257, 6.02], [-10.033, -9.932, 6.02], [-6.02, -9.932, 6.02], [-4.013, -11.351, 6.02], [-8.027, -11.351, 6.02], [-8.027, -5.676, 6.02], [-4.013, -5.676, 6.02], [-3.989, -1.434, 7.974], [-6.005, -2.784, 7.968], [-8.022, -1.413, 8.019], [-1.988, -2.826, 7.986], [-4.034, -7.102, 8.069], [-6.061, -8.547, 8.097], [-8.004, -7.012, 8.099], [-9.976, -8.516, 8.049], [-4.053, -5.516, 10.004], [-7.944, -0.085, 10.103], [-9.828, -10.041, 10.014], [-7.995, -5.485, 10.075], [-6.175, -10.156, 10.069], [-6.031, -3.953, 10.09], [-2.038, -4.075, 10.066], [-3.997, -0.41, 10.188], [-4.056, -8.511, 10.916], [-8.674, -7.812, 11.697], [-9.186, -4.972, 12.24], [-2.67, -2.319, 12.341], [-3.212, -6.252, 12.358], [-6.117, -5.626, 12.477], [-8.141, -0.833, 12.458], [-5.933, -2.536, 12.59], [-6.298, -9.305, 12.577], [-9.41, -10.994, 12.892], [-4.743, -7.687, 13.858], [-4.329, -10.152, 13.976], [-10.337, -8.345, 14.084], [-8.916, -3.778, 14.275], [-8.554, -6.214, 14.292], [-2.571, -0.147, 14.28], [-4.484, -1.914, 14.496], [-6.278, -3.916, 14.759], [-3.423, -5.219, 15.132], [-7.449, -8.804, 15.115], [-7.577, -1.332, 15.351], [-6.158, -6.273, 15.487], [-2.351, -2.331, 15.684], [-10.233, -10.059, 15.749], [-9.563, -7.314, 16.249], [-5.476, -10.93, 16.346], [-5.065, -3.125, 16.591], [-8.343, -4.592, 17.027], [-4.279, -0.459, 16.947], [-4.319, -8.353, 16.769], [-2.987, -3.63, 17.691], [-11.184, -11.12, 17.707], [-7.132, -7.292, 17.564], [-6.642, -2.222, 18.12], [-6.618, -9.695, 18.06], [-2.637, -6.092, 17.982], [-1.449, -1.348, 18.779], [-9.417, -8.804, 18.743], [-5.347, -5.199, 18.645], [-8.114, -6.1, 19.512], [-4.309, -2.283, 19.275], [-4.343, -9.874, 19.398], [-7.7, -11.108, 19.798], [-3.795, -7.441, 19.648], [-7.64, -3.634, 19.821], [-2.46, -4.635, 20.509], [-6.517, -0.726, 20.513], [-6.538, -8.37, 20.654], [-5.325, -3.65, 21.078], [-5.306, -11.2, 21.281], [-9.19, -7.378, 21.3], [-8.768, -2.33, 21.548], [-8.762, -9.913, 21.689], [-4.781, -6.171, 21.502], [-3.629, -1.348, 22.246], [-3.441, -8.868, 22.11], [-7.564, -5.169, 22.395]]}}], "notes_on_the_results": {"notes": ["at electron barriers under 0.28 eV the Fermi level is inside r²SCAN's own conduction band, whose electrons may hold the barrier up", "at hole barriers under 0.02 eV the Fermi level is inside r²SCAN's own valence band, whose holes may hold the barrier up", "in all of its cells the two crystals have mixed, so the interface isn't abrupt: the barrier there is that of the mixed layer found, and not of the contact's own crystal and face, and the interface energy includes the heat of that reaction, as far as this thin cell and short search let it go", "the search could add or remove atoms at the chemical potentials given, as if from a reservoir, and the interface energy includes what that gained; had the two crystals been their only source, with pure elements left over, the same cells would give −0.45 J/m², or less if those elements reacted in turn"]}, "run_times": ["structure search with the learned potential PET-MAD, 3 runs (125 to 172 atoms): 491 to 641 s each on 16 vCPUs (AMD EPYC, Intel Xeon).", "r²SCAN relaxation in our DFT code, 2 runs (125 to 172 atoms): 271 to 589 s each on 16 vCPUs (AMD EPYC, Intel Xeon).", "r²SCAN single point in our DFT code (125 atoms): 757 s on 16 vCPUs (AMD EPYC).", "r²SCAN single point in our DFT code (172 atoms): 234 s on 60 vCPUs (Intel Xeon)."]}